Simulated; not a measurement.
{"formula": "Sc2Mo4Cu3C3", "space_group": "C2/c", "property": "relaxed structure and formation energy", "method": {"name": "r²SCAN", "program": "dft", "known_error": "On alloys and other crystals with few anions or none in our tests, it missed measured formation enthalpies by 0.05 eV per atom and volumes by 1.5% on average. Its competing phases and elements may have used any of our builds. Put on one zero, their energies agreed within 0.13 meV per atom in nine of ten, but about one magnetic run in fifty ended in another state."}, "notes": ["A learned potential took the relaxation's first steps, and DFT finished it. No distortion of lower symmetry was looked for, except any that an order of spins or orbitals brings, so the crystal may be unstable against one.", "The hull is built from a list of measured and predicted phases of these elements, in the same method. Most of those were relaxed by a learned potential and then loosely by DFT, which in a few left the potential's cell as it was.", "In our tests the cohesive energies of 22 transition metals missed by 0.4 eV per atom on average, and a compound carries its elements' errors in proportion.", "The states at the Fermi level are averaged over about 0.1 eV.", "A label such as Mo1 counts that element's sites, in the structure's order.", "The formation energy is relative to hcp Sc (ferromagnetic in r²SCAN, unlike the real metal; the moments lower that metal by about 40 meV per Sc atom), bcc Mo, fcc Cu and graphite.", "Our list of phases has no other structure of this formula, so none was compared."], "structure": {"cell": {"a": 9.183, "b": 5.312, "c": 13.563, "beta": 103.91}, "sites": [["Sc", "8f", 0.0395, 0.0813, 0.8839], ["Mo", "8f", 0.1116, 0.4038, 0.0821], ["Mo", "8f", 0.2276, 0.4215, 0.4178], ["Cu", "4e", 0, 0.4226, 0.25], ["Cu", "8f", 0.2434, 0.1552, 0.2526], ["C", "4c", 0.25, 0.25, 0], ["C", "8f", 0.0844, 0.2529, 0.4999]], "relaxed_in": "r²SCAN", "before_relaxation": {"source": "a calculated one from the Open Quantum Materials Database", "space_group": "C2/c", "cell": {"a": 9.241, "b": 5.343, "c": 13.653, "beta": 103.85}, "sites": [["Sc", "8f", 0.0404, 0.0811, 0.8854], ["Mo", "8f", 0.1114, 0.4045, 0.0815], ["Mo", "8f", 0.2278, 0.4217, 0.4184], ["Cu", "4e", 0, 0.4266, 0.25], ["Cu", "8f", 0.2428, 0.1557, 0.2522], ["C", "4c", 0.25, 0.25, 0], ["C", "8f", 0.0841, 0.2521, 0.4998]]}}, "values": {"formation_energy_eV_per_atom": -0.227, "energy_above_hull_meV_per_atom": 80, "cohesive_energy_eV_per_atom": 5.65, "band_gap_eV": 0.0, "states_at_fermi_level_per_eV_per_atom": 0.5, "unenhanced_sommerfeld_coefficient_mJ_per_K2_per_mol_of_atoms": 1.17, "density_g_per_cm3": 7.24, "volume_Å3_per_atom": 13.38, "magnetic_order": "none", "dimensions_of_bonding": 3, "is_polar": false, "nearest_neighbours_Å": {"Mo–C": 2.04, "Sc–C": 2.34, "Cu–Cu": 2.64}, "neighbours": {"Sc": "3 C (2 at 2.34 and 1 at 2.36 Å), 8 Mo at 3.01 to 3.15 Å, 6 Cu at 3.07 to 3.34 Å and 2 Sc at 3.50 and 3.53 Å", "Mo1 and Mo2": "3 C at 2.04 to 2.12 Å, 3 Cu at 2.67 to 2.71 Å, 5 Mo at 2.83 to 3.12 Å and 4 Sc at 3.01 to 3.15 Å", "Cu1 and Cu2": "4 Cu at 2.64 to 2.67 Å, 4 Mo at 2.67 to 2.71 Å and 4 Sc at 3.07 to 3.34 Å", "C1": "4 Mo at 2.05 Å and 2 Sc at 2.36 Å [CMo₄Sc₂ octahedron]", "C2": "4 Mo (2 at 2.04 and 2 at 2.12 Å) and 2 Sc at 2.34 Å [CMo₄Sc₂ octahedron, angles 84 to 97°]"}, "lowest_mixture_of_other_formulas": [{"formula": "Sc2Mo2C3", "space_group": "C2/m", "share_of_atoms": 0.583, "formation_energy_eV_per_atom": -0.527, "structure_is_from": "OQMD"}, {"formula": "Cu", "share_of_atoms": 0.25}, {"formula": "Mo", "share_of_atoms": 0.167}], "energy_above_that_mixture_meV_per_atom": 80}, "notes_on_the_results": {"notes": ["Through its 3 C, Sc shares edges with 1 Sc and 2 Mo, and corners with 1 Sc (Sc–C–Sc 180°) and 8 Mo. Through its 3 C, each Mo shares edges with 1 Sc and 2 Mo, and corners with 4 Sc and 5 Mo (Mo–C–Mo 92 to 180°). That count leaves out Cu.", "No lower state came from starting with parallel or opposed spins."]}, "run_times": {"relaxation_and_ground_state": ["The learned potential PET-MAD, first guess at the structure, which DFT may not use (24 atoms): 12 s on 4 vCPUs (Intel Xeon).", "r²SCAN single point, 12 runs: from 13 s (24 atoms, 120 k-points, light settings) to 50 s (48 atoms, 60 k-points, spin-polarised, light settings) on 16 vCPUs (Intel Xeon), summing to 6.7 min.", "r²SCAN relaxation (24 atoms, 120 k-points, 6 steps): 34 s on 16 vCPUs (Intel Xeon).", "r²SCAN single point with band energies (24 atoms, 160 k-points, bands at 234 k-points): 56 s on 16 vCPUs (Intel Xeon).", "Together these used 2.2 vCPU-hours."]}}